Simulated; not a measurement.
{"formula": "Ca6Au5In", "space_group": "Cmmm", "property": "orbital make-up of the electronic states", "method": {"name": "r²SCAN, with Löwdin's projections of the states", "program": "our DFT code", "known_error": "In our tests on 61 crystals, our DFT code and VASP agreed within 0.05 eV on a centre and 1 point on a share nine times in ten, but another choice of orbitals often changes a share by 10 to 60% of itself, and typically moves a centre by 0.1 eV, or by 0.3 for an early metal's d and 0.7 for a metal's p."}, "notes": ["Our DFT code projects the states on free atoms' orbitals, made orthogonal by Löwdin's method, and our own script averages over energy, so counts and shares are approximate.", "A shell's centre is the mean energy of the middle 80% of its filled states, over all its element's atoms, and its marks are the means around their 10% and 90% points. Its count includes its share of the bonds, so a formally empty shell has one too.", "Energies are from the Fermi level, and states are counted down to −12 eV, or −17 for In 5s and In 5p. A shell may have gaps between its marks, so its centre is a mean and needn't be a level. Weight in a distant band can pull a mark far out, and the centre too.", "Densities of states are of both spins, and are converged to about 5%, except beside narrow peaks and in dips. Those at the Fermi level are averaged over about 0.1 eV, so beside a steep edge they take in its tail.", "The rest of the states lies in shells that aren't named, such as most elements' outer s, or in no orbital, as between the atoms. Most metals' empty p shells aren't projected on, so their neighbours' counts and shares take in part of that weight.", "The empty d shell of Ca is projected on for the shares, and not for the counts.", "The d shell of Ca is wide enough to take in part of the neighbours' states, so its weight at the Fermi level can be too high.", "These states are calculated without spin–orbit coupling, which would split Au 5d and In 5p."], "structure": {"cell": {"a": 5.154, "b": 15.528, "c": 7.268}, "sites": [["Ca", "4k", 0, 0, 0.2382], ["Ca", "8n", 0, 0.3286, 0.2506], ["Au", "2b", 0.5, 0, 0], ["Au", "4i", 0, 0.1681, 0], ["Au", "4j", 0, 0.1546, 0.5], ["In", "2c", 0.5, 0, 0.5]], "relaxed_in": "r²SCAN", "starting_structure": "a calculated one from the Alexandria database"}, "values": {"filled_shells": {"Au 5d": {"electrons_per_atom": 9.8, "centre_eV": -4.59, "lower_mark_eV": -5.1, "upper_mark_eV": -4.0}, "In 5s": {"electrons_per_atom": 1.6, "centre_eV": -5.33, "lower_mark_eV": -6.8, "upper_mark_eV": -2.7}, "In 5p": {"electrons_per_atom": 3.3, "centre_eV": -1.46, "lower_mark_eV": -4.6, "upper_mark_eV": -0.2}}, "states_at_the_fermi_level_per_eV_per_atom": 0.64, "mean_states_per_eV_per_atom_in_ranges_from_the_fermi_level": {"−1.5 to 0 eV": 0.39, "−0.3 to 0 eV": 0.66, "0 to 0.3 eV": 0.58, "0 to 1.5 eV": 0.49}, "shares_at_the_fermi_level_percent": {"Ca 3d": 44, "In 5p": 15, "Au 5d": 4, "the rest": 38}, "states_at_the_fermi_level_per_eV_per_atom_of_its_element": {"Ca 3d": 0.55, "Au 5d": 0.055, "In 5s": 0.024, "In 5p": 1.11}}, "ground_state": {"method": "r²SCAN", "program": "our DFT code", "energy_above_hull_meV_per_atom": 52, "magnetic_order": "none"}, "notes_on_the_results": {"notes": ["Within 1.5 eV of the Fermi level the density of states, per eV and atom and averaged over about 0.1 eV, is highest (0.65) at −0.20 eV. Within 1.5 eV of the Fermi level it is lowest (0.17) at the lower end of that range.", "The remaining notes are on the crystal's structure and ground state.", "Spin–orbit coupling takes the ground state's density of states at the Fermi level from 0.64 to 0.50 per eV per atom."]}, "run_times": {"this_property": ["Our DFT code, r²SCAN single point with density of states, 2 runs (12 atoms, 245 k-points, 1,764-point k-mesh for the density of states): 53 to 54 s each on 16 vCPUs (AMD EPYC).", "Of these, the runs added for the analysis of the shells (methods run: r²SCAN) used 14 vCPU-minutes.", "Of these, the runs added for the analysis of the Fermi level (methods run: r²SCAN) used 14 vCPU-minutes.", "A calculation may also rest on runs that weren't added for it."]}}